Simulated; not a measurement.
{"formula": "Na2Cu3(SeO3)4·4H2O", "space_group": "P2_1/c", "property": "relaxed structure and formation energy", "method": {"name": "r²SCAN", "program": "dft", "known_error": "On oxides and halides in our tests, it missed measured formation enthalpies by 0.07 eV per atom and volumes by 1% on average. Its competing phases and elements may have used any of our builds. Put on one zero, their energies agreed within 0.13 meV per atom in nine of ten, but about one magnetic run in fifty ended in another state."}, "notes": ["The hull is built from a list of measured and predicted phases of these elements, in the same method. Most of those were relaxed by a learned potential and then loosely by DFT, which in a few left the potential's cell as it was.", "In our tests the cohesive energies of 22 transition metals missed by 0.4 eV per atom on average, and a compound carries its elements' errors in proportion.", "The formation energy leaves out zero-point energy, which matters with so much hydrogen.", "A label such as Cu1 counts that element's sites, in the structure's order.", "Our list of phases has no other structure of this formula, so none was compared.", "r²SCAN binds monovalent Cu in oxides too weakly against divalent Cu and the metal, by about 0.1 eV for each Cu atom in our test against measurement. So it makes Cu₂O unstable against CuO and Cu, though the real one is stable.", "Its gap is called direct or indirect in the zone of the magnetic cell, which is twice as large as the crystal's primitive cell and folds its bands.", "r²SCAN can choose the wrong magnetic order, or give one to a crystal that really has none."], "caution": "Some of these results are doubtful; see the notes after them.", "values": {"formation_energy_eV_per_atom": -1.045, "energy_above_hull_meV_per_atom": 0, "cohesive_energy_eV_per_atom": 3.71, "band_gap_eV": 1.68, "gap_is_direct": false, "least_direct_gap_eV": 1.7, "density_g_per_cm3": 3.69, "volume_Å3_per_atom": 11.14, "magnetic_order": "antiferromagnetic", "kind_of_order_is_decided_in_this_method": true, "net_moment_μB_per_formula_unit": 0.0, "dimensions_of_bonding": 3, "is_polar": false, "nearest_neighbours_Å": {"H–O": 0.98, "Se–O": 1.68, "Cu–O": 1.94, "Na–O": 2.34}, "neighbours": {"Na": "7 O at 2.34 to 2.61 Å", "Cu1": "6 O (2 at 1.96, 2 at 1.98 and 2 at 2.49 Å) [CuO₆ octahedron, uneven bonds, angles 85 to 95°]", "Cu2": "5 O (4 at 1.94 to 1.97 and 1 at 2.28 Å) [CuO₅ square pyramid]", "H1 and H4": "1 O at 0.99 to 1.00 Å, facing 1 O at 1.61 to 1.73 Å (O–H···O 169 to 175°)", "H2 and H3": "1 O at 0.98 Å, facing 1 O at 1.76 to 1.80 Å (O–H···O 173 to 177°)", "Se1 and Se2": "3 O at 1.68 to 1.73 Å [SeO₃ trigonal pyramid]", "O1 and O8": "1 Se at 1.70 to 1.72 Å, 1 Cu at 1.96 to 1.97 Å (Se–O–Cu 115 to 119°) and 2 Na at 2.34 to 2.61 Å", "O2": "1 H at 1.61 Å (bonded to another atom), 1 Se at 1.72 Å and 1 Cu at 1.94 Å (Se–O–Cu 122°)", "O3": "1 Se at 1.72 Å, 1 Cu at 1.96 Å (Se–O–Cu 116°) and 1 Na at 2.50 Å", "O4": "1 Se at 1.68 Å and 1 Cu at 2.49 Å (Se–O–Cu 131°)", "O5": "2 H at 0.99 and 1.00 Å (104° apart), 1 Cu at 1.98 Å and 1 Na at 2.61 Å", "O6": "2 H at 0.98 Å (106° apart), 1 Cu at 2.28 Å and 1 Na at 2.44 Å", "O7": "1 Se at 1.73 Å and 1 Cu at 1.96 Å (Se–O–Cu 123°)"}, "shortest_distances_of_other_pairs_Å": {"Na–Cu": 3.41, "Na–Na": 3.81}, "lowest_mixture_of_other_formulas": [{"formula": "CuSeO3·2H2O", "space_group": "P2_12_12_1", "share_of_atoms": 0.5, "formation_energy_eV_per_atom": -0.938, "structure_is_from": "the Materials Project"}, {"formula": "NaHSeO3", "space_group": "C2/c", "share_of_atoms": 0.364, "formation_energy_eV_per_atom": -1.259, "structure_is_from": "the Materials Project"}, {"formula": "Cu2O(SeO3)", "space_group": "P2_1/c", "share_of_atoms": 0.106, "formation_energy_eV_per_atom": -0.788, "structure_is_from": "the Materials Project"}, {"formula": "CuO", "space_group": "C2/c", "share_of_atoms": 0.03, "formation_energy_eV_per_atom": -0.771, "structure_is_from": "the Materials Project"}], "energy_above_that_mixture_meV_per_atom": -11}, "measured": ["Measured at an unlisted temperature: a = 5.222 Å, b = 8.986 Å, c = 15.796 Å and β = 92.07° (Liu et al., Acta Crystallographica E, 2008; COD 2220021). The relaxed volume is 0.7% smaller. In the measured cell, the relaxed fractional coordinates put every atom but H within 0.06 Å of its measured place, and every H within 0.23 Å. A measured place of H is often rough, above all where it was found with X-rays, which hardly see H and put it too near the atom that it is bonded to.", "Measured: volume 11.22 Å³/atom (296 K, diffraction)."], "structure": {"cell": {"a": 5.212, "b": 8.943, "c": 15.798, "beta": 92.56}, "sites": [["Na", "4e", 0.2593, 0.1407, 0.5405], ["Cu", "2a", 0, 0, 0], ["Cu", "4e", 0.2963, 0.0691, 0.3292], ["H", "4e", 0.2014, 0.0732, 0.138], ["H", "4e", 0.2739, 0.7202, 0.908], ["H", "4e", 0.3835, 0.7556, 0.8197], ["H", "4e", 0.4422, 0.0258, 0.0875], ["Se", "4e", 0.2035, 0.7158, 0.0976], ["Se", "4e", 0.2127, 0.0427, 0.7736], ["O", "4e", 0.0092, 0.0687, 0.4052], ["O", "4e", 0.0701, 0.0575, 0.2281], ["O", "4e", 0.1275, 0.7063, 0.5001], ["O", "4e", 0.2725, 0.0584, 0.8784], ["O", "4e", 0.2733, 0.0764, 0.0802], ["O", "4e", 0.3699, 0.6762, 0.8622], ["O", "4e", 0.4199, 0.5988, 0.2467], ["O", "4e", 0.4711, 0.6186, 0.073]], "relaxed_in": "r²SCAN", "before_relaxation": {"source": "a measured one from the Crystallography Open Database", "space_group": "P2_1/c", "cell": {"a": 5.222, "b": 8.986, "c": 15.796, "beta": 92.07}, "sites": [["Na", "4e", 0.2585, 0.1381, 0.5407], ["Cu", "2a", 0, 0, 0], ["Cu", "4e", 0.2989, 0.0709, 0.3288], ["H", "4e", 0.226, 0.063, 0.131], ["H", "4e", 0.277, 0.707, 0.896], ["H", "4e", 0.372, 0.748, 0.826], ["H", "4e", 0.437, 0.049, 0.088], ["Se", "4e", 0.2025, 0.7171, 0.0969], ["Se", "4e", 0.2058, 0.0396, 0.773], ["O", "4e", 0.0088, 0.0724, 0.405], ["O", "4e", 0.0733, 0.0597, 0.2282], ["O", "4e", 0.1289, 0.7058, 0.5001], ["O", "4e", 0.2629, 0.06, 0.8773], ["O", "4e", 0.2781, 0.0756, 0.078], ["O", "4e", 0.3653, 0.6725, 0.8608], ["O", "4e", 0.4169, 0.5984, 0.2476], ["O", "4e", 0.4702, 0.6207, 0.0731]]}}, "notes_on_the_results": {"notes": ["DFT reaches this structure both by itself and after a learned potential has taken the relaxation's first steps. No distortion of lower symmetry was looked for, except any that an order of spins or orbitals brings, so the crystal may be unstable against one.", "Through its 7 O, Na shares edges with 2 Na, 3 Cu and 2 Se, and corners with 1 Cu and 1 Se. Through its 6 O, Cu1 shares edges with 2 Na, and corners with 4 Se. Through its 5 O, Cu2 shares edges with 2 Na, and corners with 1 Na and 4 Se. Through its 3 O, Se1 shares edges with 2 Na, and corners with 1 Na and 3 Cu. Through its 3 O, Se2 shares corners with 3 Cu.", "The formation energy is relative to bcc Na, fcc Cu, H₂ molecules, trigonal Se and O₂ molecules.", "The relaxed crystal is itself among the listed phases, one from the Materials Project, and the Materials Project or the COD lists a sample in its space group.", "Without a U, the gap in r²SCAN of a compound with moments on an open d shell can be several times too narrow."]}, "run_times": {"relaxation_and_ground_state": ["The learned potential PET-MAD, first guess at the structure, which DFT may not use (66 atoms): 30 s on 4 vCPUs (AMD EPYC).", "r²SCAN single point, 21 runs: from 11 s (66 atoms, 16 k-points, light settings) to 37 s (132 atoms, 8 k-points, spin-polarised, light settings) on 16 vCPUs (AMD EPYC), summing to 8.9 min.", "r²SCAN relaxation, 5 runs (spin-polarised): from 49 s (66 atoms, 12 k-points, 8 steps) to 4.3 min (132 atoms, 32 k-points, 5 steps) on 16 vCPUs (AMD EPYC), summing to 8.9 min.", "r²SCAN single point with band energies, 3 runs (132 atoms, 32 k-points, spin-polarised): from 4.6 min (bands at 15 k-points) to 7.7 min (bands at 44 k-points) on 16 vCPUs (AMD EPYC), summing to 20 min.", "Together these used 10 vCPU-hours."]}}